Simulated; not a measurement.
{"formula": "Sr3GeS4", "space_group": "Pmm2", "property": "electric field gradients and quadrupole couplings", "method": {"name": "r²SCAN+rVV10", "program": "dft", "known_error": "In our tests on 74 crystals, 83 quadrupole couplings of various elements lay typically 10% from the measured ones, and within 25% four times in five, though small ones can be far off."}, "notes": ["The gradients are for atoms at rest. Vzz is the tensor's principal value of largest size. A coupling is the size of eQVzz/h, for the isotope's tabulated quadrupole moment Q (Stone, IAEA, INDC(NDS)-0833, 2021). A site's number counts its element's sites in the structure's order.", "The remaining notes are on the crystal's structure and ground state.", "The gap in r²SCAN+rVV10 is typically 20 to 30% too narrow, by our tests."], "caution": "Some of these results are doubtful; see the notes after them.", "structure": {"cell": {"a": 4.132, "b": 11.753, "c": 4.268}, "sites": [["Sr", "1a", 0, 0, 0], ["Sr", "2h", 0.5, 0.257, 0.5016], ["Ge", "1b", 0, 0.5, 0.989], ["S", "1c", 0.5, 0, 0.5005], ["S", "1d", 0.5, 0.5, 0.6446], ["S", "2g", 0, 0.2578, 1.0004]], "relaxed_in": "r²SCAN+rVV10", "starting_structure": "a calculated one from the Open Quantum Materials Database"}, "values": {"sites": {"Sr1": {"Vzz_1e21_V_per_m2": 2.34, "asymmetry": 0.52, "isotope": "87Sr", "quadrupole_coupling_size_MHz": 17.3, "highest_NQR_line_MHz": 2.82}, "Sr2": {"Vzz_1e21_V_per_m2": -2.13, "asymmetry": 0.67, "isotope": "87Sr", "quadrupole_coupling_size_MHz": 15.7, "highest_NQR_line_MHz": 2.52}, "Ge": {"Vzz_1e21_V_per_m2": 4.96, "asymmetry": 0.03, "isotope": "73Ge", "quadrupole_coupling_size_MHz": 23.5, "highest_NQR_line_MHz": 3.92}, "S1": {"Vzz_1e21_V_per_m2": -0.58, "asymmetry": 0.65, "Vzz_axis": "along a", "isotope": "33S", "quadrupole_coupling_size_MHz": 0.973, "highest_NQR_line_MHz": 0.52}, "S2": {"Vzz_1e21_V_per_m2": -11.4, "asymmetry": 0.8, "Vzz_axis": "along b", "isotope": "33S", "quadrupole_coupling_size_MHz": 19.2, "highest_NQR_line_MHz": 10.6}, "S3": {"Vzz_1e21_V_per_m2": 4.78, "asymmetry": 0.28, "Vzz_axis": "along b (along its bonds to Ge and Sr)", "isotope": "33S", "quadrupole_coupling_size_MHz": 8.03, "highest_NQR_line_MHz": 4.07}}}, "ground_state": {"method": "r²SCAN+rVV10", "program": "dft", "energy_above_hull_meV_per_atom": 87, "magnetic_order": "none"}, "notes_on_the_results": {"notes": ["By Löwdin's projections, S1's p orbital along the axis of Vzz holds 1.62 electrons, and the two across it 1.61 each on average; S2's p orbital along the axis of Vzz holds 1.72 electrons, and the two across it 1.44 each on average; S3's p orbital along the axis of Vzz holds 1.52 electrons, and the two across it 1.64 each on average. These counts move charge from anions to cations, so they compare only between sites with like neighbours, and to about 0.03 electron. In our tests such counts followed large changes of a gradient, but not always those of about 10%.", "Where the asymmetry is near 1, Vzz's sign and axis say little.", "The remaining notes are on the crystal's structure and ground state.", "Another structure of this formula, one from Alexandria in space group Pmn2_1, lies 31 meV per atom below the crystal."]}, "run_times": {"this_property": ["r²SCAN+rVV10 single point with electric field gradients (8 atoms, 196 k-points): 17 s on 4 vCPUs (AMD EPYC).", "r²SCAN+rVV10 single point (8 atoms, 196 k-points): 19 s on 4 vCPUs (AMD EPYC).", "Together these used 2.4 vCPU-minutes."]}}